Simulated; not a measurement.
{"formula": "TaNbRuPt", "space_group": "Pmmm", "property": "Mössbauer parameters", "of": {"nucleus": "99Ru"}, "method": {"name": "r²SCAN", "program": "dft", "known_error": "In our tests its isomer shifts missed 11 measured ones by 0.06 mm/s on average, of a range of 1.9."}, "notes": ["The parameters are for atoms at rest. Velocities are for the γ ray of 89.4 keV. The coupling is eQVzz, for the excited level's tabulated quadrupole moment Q of +231 mb (Stone, IAEA, INDC(NDS)-0833, 2021).", "The isomer shift is against Ru metal, from the density at the nucleus by a straight line that is fitted to the measured shifts of 11 sites. Four of those are complex ions, which we calculated in salts of our own choice. We haven't compared this nucleus's calculated couplings with measured ones.", "Spin–orbit coupling is left out, which can move the gradients at and beside Ta and Pt. In our tests it moved some heavy elements' by next to nothing, and Bi's in Bi₂Se₃ by over half."], "values": {"sites": {"Ru": {"isomer_shift_mm_per_s": -0.07, "quadrupole_coupling_mm_per_s": 0.12, "Vzz_1e21_V_per_m2": 1.58, "asymmetry": 0.56, "Vzz_axis": "along a"}}}, "structure": {"cell": {"a": 3.865, "b": 4.035, "c": 4.083}, "sites": [["Ta", "1a", 0, 0, 0], ["Nb", "1g", 0, 0.5, 0.5], ["Ru", "1d", 0.5, 0, 0.5], ["Pt", "1f", 0.5, 0.5, 0]], "relaxed_in": "r²SCAN", "starting_structure": "a calculated one from the Alexandria database"}, "ground_state": {"method": "r²SCAN", "program": "dft", "energy_above_hull_meV_per_atom": 80, "magnetic_order": "none"}, "notes_on_the_results": {"notes": ["By Löwdin's projections, Ru's d orbitals hold 7.36 electrons, and dxy + dx²−y² − (dxz + dyz)/2 − dz² is −0.04, with z along the axis of Vzz. These counts move charge from anions to cations, so they compare only between sites with like neighbours, and to about 0.03 electron. A positive imbalance makes Vzz more positive, but uneven p orbitals, which aren't counted, often outweigh it."]}, "run_times": {"this_property": ["r²SCAN single point with electric field gradients, 2 runs (4 atoms): 10 s (5,880 k-points) and 29 s (15,960 k-points) on 16 vCPUs (AMD EPYC).", "r²SCAN single point (4 atoms, 3,380 k-points): 26 s on 4 vCPUs (AMD EPYC).", "Together these used 12 vCPU-minutes."]}}